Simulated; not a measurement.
{"formula": "ScAu", "space_group": "Pnma", "property": "orbital make-up of the electronic states", "method": {"name": "r²SCAN, with Löwdin's projections of the states", "program": "our DFT code", "known_error": "In our tests on 61 crystals, our DFT code and VASP agreed within 0.05 eV on a centre and 1 point on a share nine times in ten, but another choice of orbitals often changes a share by 10 to 60% of itself, and typically moves a centre by 0.1 eV, or by 0.3 for an early metal's d and 0.7 for a metal's p."}, "notes": ["Our DFT code projects the states on free atoms' orbitals, made orthogonal by Löwdin's method, and our own script averages over energy, so counts and shares are approximate.", "A shell's centre is the mean energy of the middle 80% of its filled states, over all its element's atoms, and its marks are the means around their 10% and 90% points. Its count includes its share of the bonds, so a formally empty shell has one too.", "Energies are from the Fermi level, and states are counted down to −12 eV, or −17 for Sc 3d. A shell may have gaps between its marks, so its centre is a mean and needn't be a level. Weight in a distant band can pull a mark far out, and the centre too.", "Densities of states are of both spins, and are converged to about 5%, except beside narrow peaks and in dips. Those at the Fermi level are averaged over about 0.1 eV, so beside a steep edge they take in its tail.", "The rest of the states lies in shells that aren't named, such as most elements' outer s, or in no orbital, as between the atoms. Most metals' empty p shells aren't projected on, so their neighbours' counts and shares take in part of that weight.", "The d shell of Sc is wide enough to take in part of the neighbours' states, so its weight in the filled states and at the Fermi level can be too high.", "These states are calculated without spin–orbit coupling, which would split Au 5d."], "caution": "The crystal's structure or ground state is in some doubt; see the notes after the results.", "values": {"filled_shells": {"Sc 3d": {"electrons_per_atom": 1.9, "centre_eV": -2.17, "lower_mark_eV": -6.0, "upper_mark_eV": -0.2}, "Au 5d": {"electrons_per_atom": 9.6, "centre_eV": -5.27, "lower_mark_eV": -6.2, "upper_mark_eV": -4.2}}, "states_at_the_fermi_level_per_eV_per_atom": 0.89, "mean_states_per_eV_per_atom_in_ranges_from_the_fermi_level": {"−1.5 to 0 eV": 0.56, "−0.3 to 0 eV": 0.82, "0 to 0.3 eV": 0.7, "0 to 1.5 eV": 1.03}, "shares_at_the_fermi_level_percent": {"Sc 3d": 62, "Au 5d": 3, "the rest": 34}, "states_at_the_fermi_level_per_eV_per_atom_of_its_element": {"Sc 3d": 1.11, "Au 5d": 0.056}}, "structure": {"cell": {"a": 6.553, "b": 4.562, "c": 5.364}, "sites": [["Sc", "4c", 0.1867, 0.25, 0.1574], ["Au", "4c", 0.0387, 0.25, 0.6635]], "relaxed_in": "r²SCAN", "starting_structure": "a calculated one from the Alexandria database"}, "ground_state": {"method": "r²SCAN", "program": "our DFT code", "energy_above_hull_meV_per_atom": 8, "magnetic_order": "none"}, "notes_on_the_results": {"notes": ["Within 1.5 eV of the Fermi level the density of states, per eV and atom and averaged over about 0.1 eV, is highest (1.90) at +1.40 eV. Within 1.5 eV of the Fermi level it is lowest (0.30) at the lower end of that range.", "The remaining notes are on the crystal's structure and ground state.", "The crystal lies 8 meV per atom above another structure of this formula, one built by analogy with a form of YAu, in space group Cmcm.", "Spin–orbit coupling takes the ground state's density of states at the Fermi level from 0.89 to 0.70 per eV per atom. So large a change may come from a sharp peak, and is then unreliable."]}, "run_times": {"this_property": ["Our DFT code, r²SCAN single point with density of states (8 atoms, 336 k-points, 1,800-point k-mesh for the density of states): 23 s on 16 vCPUs (Intel Xeon)."]}}